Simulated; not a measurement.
{"formula": "Sc3Co2In", "space_group": "P4/mmm", "property": "orbital make-up of the electronic states", "method": {"name": "r²SCAN, with Löwdin's projections of the states", "program": "our DFT code", "known_error": "In our tests on 61 crystals, our DFT code and VASP agreed within 0.05 eV on a centre and 1 point on a share nine times in ten, but another choice of orbitals often changes a share by 10 to 60% of itself, and typically moves a centre by 0.1 eV, or by 0.3 for an early metal's d and 0.7 for a metal's p."}, "notes": ["Our DFT code projects the states on free atoms' orbitals, made orthogonal by Löwdin's method, and our own script averages over energy, so counts and shares are approximate.", "A shell's centre is the mean energy of the middle 80% of its filled states, over all its element's atoms, and its marks are the means around their 10% and 90% points. Its count includes its share of the bonds, so a formally empty shell has one too.", "Energies are from the Fermi level, and states are counted down to −12 eV, or −17 for Sc 3d, In 5s and In 5p. A shell may have gaps between its marks, so its centre is a mean and needn't be a level. Weight in a distant band can pull a mark far out, and the centre too.", "Densities of states are of both spins, and are converged to about 5%, except beside narrow peaks and in dips. Those at the Fermi level are averaged over about 0.1 eV, so beside a steep edge they take in its tail.", "The rest of the states lies in shells that aren't named, such as most elements' outer s, or in no orbital, as between the atoms. Most metals' empty p shells aren't projected on, so their neighbours' counts and shares take in part of that weight.", "The d shell of Sc is wide enough to take in part of the neighbours' states, so its weight in the filled states and at the Fermi level can be too high.", "These states are calculated without spin–orbit coupling, which would split In 5p.", "The remaining notes are on the crystal's structure and ground state.", "r²SCAN can give a metal moments that are too large, or that the real one lacks, and can choose the wrong order."], "values": {"filled_shells": {"Sc 3d": {"electrons_per_atom": 1.9, "centre_eV": -1.78, "lower_mark_eV": -3.7, "upper_mark_eV": -0.5}, "Co 3d": {"electrons_per_atom": 7.8, "centre_eV": -2.01, "lower_mark_eV": -3.1, "upper_mark_eV": -1.0}, "In 5s": {"electrons_per_atom": 1.2, "centre_eV": -5.93, "lower_mark_eV": -8.2, "upper_mark_eV": -2.8}, "In 5p": {"electrons_per_atom": 2.5, "centre_eV": -2.56, "lower_mark_eV": -6.2, "upper_mark_eV": -0.7}}, "states_at_the_fermi_level_per_eV_per_atom": 0.33, "mean_states_per_eV_per_atom_in_ranges_from_the_fermi_level": {"−1.5 to 0 eV": 0.97, "−0.3 to 0 eV": 0.3, "0 to 0.3 eV": 0.41, "0 to 1.5 eV": 0.64}, "shares_at_the_fermi_level_percent": {"Sc 3d": 54, "Co 3d": 13, "In 5p": 11, "In 5s": 1, "the rest": 21}, "states_at_the_fermi_level_per_eV_per_atom_of_its_element": {"Sc 3d": 0.36, "Co 3d": 0.13, "In 5s": 0.018, "In 5p": 0.23}}, "structure": {"cell": {"a": 3.228, "c": 10.332}, "sites": [["Sc", "1a", 0, 0, 0], ["Sc", "2g", 0, 0, 0.2959], ["Co", "2h", 0.5, 0.5, 0.1569], ["In", "1d", 0.5, 0.5, 0.5]], "relaxed_in": "r²SCAN", "starting_structure": "a calculated one from the Open Quantum Materials Database"}, "ground_state": {"method": "r²SCAN", "program": "our DFT code", "energy_above_hull_meV_per_atom": 0, "magnetic_order": "ferromagnetic"}, "notes_on_the_results": {"notes": ["Within 1.5 eV of the Fermi level the density of states, per eV and atom and averaged over about 0.1 eV, is highest (2.01) at the lower end of that range. Within 1.5 eV of the Fermi level it is lowest (0.30) at −0.15 eV."]}, "run_times": {"this_property": ["Our DFT code, r²SCAN single point with density of states (6 atoms, 484 k-points, 2,800-point k-mesh for the density of states, spin-polarised): 28 s on 16 vCPUs (AMD EPYC)."]}}